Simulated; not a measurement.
{"formula": "Sr2RhPtAl4", "space_group": "Amm2", "property": "optical response and colour of a metal", "method": {"name": "r²SCAN", "program": "dft", "known_error": "In our tests on 21 metals, its reflectance near 633 nm missed the measured one by 4 percentage points in the median, but by 19 to 28 in copper, TiN and AuAl₂, and in an earlier test by 38 in VN."}, "notes": ["The spectrum is that of independent particles, without local fields or spin–orbit coupling. The free electrons' damping isn't calculated, but taken as 0.1 eV. The transitions between bands are smeared by 0.1 eV, and their lifetimes, which would smooth peaks and dips, are left out.", "A reflectance is a flat surface's at normal incidence, and the colour is that of its mirror reflection in daylight. They and ε are means over polarisations. The film is free-standing and has that mean ε, and the sunlight is AM1.5G. The sphere is far smaller than the wavelength, and a value for a range is a mean over photon energy.", "The lowest plasmon is taken as the first energy at which ε₁ rises through zero with an ε₂ under 2, or under 5 if that zero is sharp. The strongest peak of energy loss can lie far higher. Over 8 eV ε₁ often grazes zero, so the plasmon can be many eV wide, and another zero could have counted. Its energy hasn't been tested against measurement."], "values": {"unscreened_plasma_energy_of_free_electrons_eV": 4.18, "least_unscreened_plasma_energy_over_polarisations_eV": 2.99, "polarisation_of_plasmon_and_onset": "along b", "lowest_plasmon_eV": 13.47, "interband_onset_eV": null, "reflectance_percent": {"450 nm": 37, "550 nm": 49, "633 nm": 59, "650 nm": 60}, "permittivity_at_633_nm": {"ε1": -4.9, "ε2": 8.5}, "interband_ε2": {"0.5 eV": 55, "0.75 eV": 42, "1 eV": 25, "1.25 eV": 21, "1.5 eV": 15, "2 eV": 8.1, "3 eV": 7.2, "5 eV": 5.1}, "plasmonic_quality_−ε1/ε2_at_633_nm": 0.58, "colour_CIELAB": {"L*": 75, "a*": 5, "b*": 14, "C*": 15}, "sunlight_absorbed_by_an_opaque_piece_percent": 41, "daylight_through_a_10_nm_film_percent": 47, "width_of_hyperbolic_range_eV": 0.0, "absorption_of_a_small_sphere_in_water_um2_per_um3": {"400 to 700 nm": 29, "700 to 1350 nm": 6.6}, "mean_interband_ε2_from_800_to_2500_nm": 30}, "structure": {"cell": {"a": 7.347, "b": 4.232, "c": 11.454}, "sites": [["Sr", "2a", 0, 0, 0], ["Sr", "2b", 0.5, 0, 0.0951], ["Rh", "2a", 0, 0, 0.2648], ["Pt", "2b", 0.5, 0, 0.8269], ["Al", "4c", 0.1852, 0, 0.7308], ["Al", "4c", 0.3091, 0, 0.3621]], "relaxed_in": "r²SCAN", "starting_structure": "a calculated one from the Open Quantum Materials Database"}, "ground_state": {"method": "r²SCAN", "program": "dft", "energy_above_hull_meV_per_atom": 13, "magnetic_order": "none"}, "notes_on_the_results": {"notes": ["The free electrons' plasma energy is 4.18 eV (4.5 along a, 4.8 along b and 3.0 along c). The plasmon is given for light polarised along b, where the crystal conducts best. That polarisation's ε₁ first rises through zero at 3.18 eV, but with an ε₂ of 6.3 that is too damped to count as a plasmon. The lowest zero that is sharp, or has little loss, is the plasmon at 13.47 eV.", "Up to 8 eV, the mean ε₂ of the transitions between bands has a local peak of 8.6 at 3.6 eV. For light polarised along b, the ε₂ of the transitions between bands is already over 1 at 0.3 eV, the lowest energy that is looked at, so no onset is given. A clear window, in which it stays under 1 just above the plasmon, is looked for only where the plasmon lies under 5 eV.", "At 633 nm, by axis, ε is −5.2 + 8.4i along a, −10 + 5.6i along b and 0.42 + 11i along c. Depending on the polarisation, it reflects 56% along a, 76% along b and 44% along c, a contrast of 32 points.", "The absorption of a small sphere of it in water has no strong, clear peak between 0.5 and 5 eV, but rises to 80 μm² per μm³ by 5 eV. The sphere's plasmon needs ε₁ near −3.5 and a small ε₂.", "From 3.50 eV to 7.03 eV, ε₁ is negative for one polarisation and positive for another, and that is the widest of several such stretches. But to count as hyperbolic it has to be larger in size than ε₂ in both, and no such range is 0.05 eV wide. Within that stretch it comes nearest at 5.30 eV, where ε is −1.4 + 3.9i along a, −0.94 + 5.2i along b and 1.4 + 3.8i along c."]}, "run_times": {"this_property": ["r²SCAN single point with independent-particle optics (8 atoms, 320 k-points, 80-point k-mesh for the optics, 106 bands, k·p interpolation between the k-points): 1.8 min on 4 vCPUs (AMD EPYC)."]}}